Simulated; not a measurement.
{"formula": "RhBr3", "space_group": "C2/m", "property": "lattice thermal conductivity", "of": {"temperature_K": 600}, "method": {"name": "the phonons' Boltzmann equation with three-phonon, four-phonon and isotope scattering, and wave-like tunnelling between branches, on forces from r²SCAN+rVV10", "program": "The DFT code, phono3py 4.13 and FourPhonon 1.3, with our own scripts for the force constants", "known_error": "In our test of r²SCAN+rVV10 near 300 K on 14 crystals of layers or chains, and none of molecules, it was typically a factor of 1.4 from the measured value, and mostly too high."}, "notes": ["The conductivity is a mean over directions, for the perfect lattice as it is at 0 K, whether or not that survives to this temperature.", "The force constants were fitted to the forces in 178 randomly displaced supercells, with Born charges found by perturbation theory with r²SCAN.", "Across weak bonds the value is the least sure: in three layered crystals, other random supercells moved it by 11 to 24%, and the ratio of the best direction to the worst by up to 37%.", "The strongest bonds set the cubic forces' share, which says little of a loosely held atom.", "The carriers' medians are weighted by the heat that each mode carries, and that of the free path needn't be the product of the other two. These medians follow whichever modes still carry the heat, so more scattering can raise them.", "The carriers' speed along a direction is only its part that way, and the figures that name no direction are of the mean.", "Branches are counted from the lowest at each wavevector.", "The phonons' mesh has 1,210 wavevectors, and a listed mode's share of the heat is that of all its equivalent wavevectors together. The modes nearest Γ also stand for the longer waves that the mesh misses, so their shares, and those of the lowest frequencies, depend on the mesh.", "Tunnelling between branches is in the conductivity, and is left out of the shares of the heat and of the medians.", "An element's sites are numbered in the order in which the structure lists them.", "Wavevectors q are in the reciprocal axes of the conventional cell.", "The remaining notes are on the crystal's structure and ground state.", "In our tests on compounds of Rh, Ir, Pd, Pt or Au with oxygen or a halogen, the gap in r²SCAN+rVV10 was typically 30 to 50% narrower than HSE06's, which may itself be too wide."], "structure": {"cell": {"a": 6.297, "b": 10.908, "c": 6.337, "beta": 108.15}, "sites": [["Rh", "4g", 0, 0.1666, 0], ["Br", "4i", 0.2235, 0, 0.2348], ["Br", "8j", 0.2472, 0.3254, 0.2325]], "relaxed_in": "r²SCAN+rVV10", "starting_structure": "a calculated one from the Materials Project"}, "values": {"conductivity_W_per_m_K": 2.5, "conductivity_by_axis_W_per_m_K": {"a": 3.5, "b": 3.5, "c": 0.86}, "principal_conductivities_W_per_m_K": [0.56, 3.5, 3.5], "isotopically_pure_conductivity_W_per_m_K": 2.5, "conductivity_in_100_nm_grains_W_per_m_K": 1.9, "conductivity_by_axis_within_one_100_nm_grain_W_per_m_K": {"a": 2.7, "b": 2.6, "c": 0.63}, "frequency_below_which_heat_is_carried_in_100_nm_grains_cm-1": {"50%": 45, "90%": 106}, "percent_of_heat_by_the_lowest_three_branches_in_100_nm_grains": 71, "lattice_thermal_diffusivity_mm2_per_s": 1.6, "isochoric_heat_capacity_MJ_per_m3_K": 1.58, "heat_carriers": {"median_free_path_nm": 20, "median_speed_km_per_s": 1.8, "median_lifetime_ps": 10, "percent_of_heat_capacity_that_carries_half_the_heat": 2.3}, "heat_carriers_along_the_best_direction": {"median_speed_km_per_s": 1.6, "median_lifetime_ps": 8.8, "percent_of_heat_capacity_that_carries_half_the_heat": 1.7}, "heat_carriers_along_the_worst_direction": {"median_speed_km_per_s": 1.1, "median_lifetime_ps": 16, "percent_of_heat_capacity_that_carries_half_the_heat": 0.28}, "frequency_below_which_heat_is_carried_cm-1": {"50%": 40, "90%": 103}, "percent_of_heat_by_frequency_cm-1": {"0 to 20": 16, "20 to 40": 34, "40 to 60": 20, "60 to 80": 10, "80 to 100": 9, "100 to 120": 8, "over 120": 3}, "percent_of_heat_by_branch": {"1": 16, "2": 24, "3": 37, "4": 3, "5": 2, "6": 6, "7 to 24": 13}, "modes_that_carry_the_most_heat": [{"branch": 3, "at": "q = (0, 1/5, 0)", "equivalent_wavevectors": 2, "frequency_cm-1": 22, "speed_km_per_s": 3.5, "lifetime_ps": 49, "percent_of_heat": 1.9}, {"branch": 3, "at": "q = (0, 1/5, 1/11)", "equivalent_wavevectors": 4, "frequency_cm-1": 23, "speed_km_per_s": 3.3, "lifetime_ps": 35, "percent_of_heat": 1.8}, {"branch": 3, "at": "q = (1/11, 1/5, 0)", "equivalent_wavevectors": 4, "frequency_cm-1": 27, "speed_km_per_s": 3.4, "lifetime_ps": 32, "percent_of_heat": 1.8}, {"branch": 3, "at": "q = (1/11, 0, 0)", "equivalent_wavevectors": 2, "frequency_cm-1": 17, "speed_km_per_s": 3.5, "lifetime_ps": 58, "percent_of_heat": 1.7}, {"branch": 3, "at": "q = (1/11, 1/5, −1/11)", "equivalent_wavevectors": 4, "frequency_cm-1": 28, "speed_km_per_s": 3.4, "lifetime_ps": 27, "percent_of_heat": 1.4}, {"branch": 3, "at": "q = (1/11, 0, −1/11)", "equivalent_wavevectors": 2, "frequency_cm-1": 18, "speed_km_per_s": 3.4, "lifetime_ps": 49, "percent_of_heat": 1.4}, {"branch": 2, "at": "q = (0, 1/5, 0)", "equivalent_wavevectors": 2, "frequency_cm-1": 13, "speed_km_per_s": 2.0, "lifetime_ps": 97, "percent_of_heat": 1.3}, {"branch": 3, "at": "q = (1/11, 1/5, 1/11)", "equivalent_wavevectors": 4, "frequency_cm-1": 29, "speed_km_per_s": 3.2, "lifetime_ps": 28, "percent_of_heat": 1.1}], "heat_capacity_weighted_anharmonic_linewidth_percent_of_frequency": 2.0, "cubic_forces_at_classical_thermal_displacements_percent_of_harmonic": 23, "four_phonon_percent_of_heat_carrying_phonons_scattering": 12, "tunnelling_percent_of_conductivity": 4}, "ground_state": {"method": "r²SCAN+rVV10", "program": "dft", "energy_above_hull_meV_per_atom": 0, "magnetic_order": "none"}, "notes_on_the_results": {"notes": ["The direction of the lowest principal value lies along the normal to a and b.", "The conductivity would be 16% higher without four-phonon scattering, and 6% lower in the relaxation-time approximation.", "Our own correction for the longest sound waves, which phono3py's mesh samples poorly, gives 8% of the conductivity.", "The grains' walls are taken to scatter every phonon. The conductivity in grains includes 0.09 W/(m K) of tunnelling, which was calculated again with the walls' scattering added to the modes' widths. The values by axis within one grain include tunnelling.", "Tunnelling isn't calculated again for the mean values without four-phonon scattering and with one isotope of each element, but is held at 0.09 W/(m K).", "By the fitted force constants, the lowest optical mode at Γ is 78 cm⁻¹, with 100% of its kinetic energy on Br (98% on Br2); and the lowest mode of the waves that double the cell, at q = (0, 0, 1/2), is 19 cm⁻¹, moving the atoms mostly along b, with 70% of its kinetic energy on Br (47% on Br2 and 23% on Br1) and 30% on Rh. Under 40 cm⁻¹ the fit can be off by tens of cm⁻¹, and can hide a weak instability. A mode can be low because its atoms are heavy, so these shares needn't show which atom is held most loosely.", "A separate calculation of its harmonic spectrum, by frozen waves, found no imaginary mode at its own wavevectors."]}, "run_times": {"this_property": ["Drawing of randomly displaced supercells: 2 s on 4 vCPUs (AMD EPYC).", "r²SCAN+rVV10 single point, 140 runs: from 7 s (32 atoms, 9 k-points) to 25 s (40 atoms, 9 k-points) on 16 vCPUs, summing to 24 min.", "r²SCAN+rVV10 single point, 42 runs (24 atoms): from 10 s to 21 s (both of those: 12 k-points) on 4 vCPUs (AMD EPYC), summing to 12 min.", "r²SCAN DFPT permittivity and Born charges with their ground state (8 atoms, 80 k-points, further k-points of its own for the field's response): 17 s on 16 vCPUs (AMD EPYC).", "phono3py and FourPhonon, phonon Boltzmann transport with three-phonon scattering and randomly sampled four-phonon processes, after a fit of force constants to given forces (8 atoms, 1,210 three-phonon q-points): 7.1 min on 16 vCPUs (AMD EPYC).", "Together these used 9.3 vCPU-hours."]}}